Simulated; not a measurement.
{"formula": "Tl5BrCl4", "space_group": "R-3m", "property": "relaxed structure and formation energy", "method": {"name": "r²SCAN+rVV10", "program": "our DFT code"}, "notes": ["A learned potential took the relaxation's first steps, and DFT finished it. No distortion of lower symmetry was looked for, except any that an order of spins or orbitals brings, so the crystal may be unstable against one.", "The values with spin–orbit coupling rest on a further run, with no atom moved. All the others leave it out. In our tests on six compounds, our DFT code and VASP differed by 0.01 eV per atom on average in the coupling's effect on the formation energy.", "The hull is built from a list of measured and predicted phases of these elements, in the same method. Most of those were relaxed by a learned potential and then loosely by DFT, which in a few left the potential's cell as it was.", "Without spin–orbit coupling, which lowers free atoms of Tl, Pb, Bi and Po, the cohesive energy is too high.", "A label such as Tl1 counts that element's sites, in the structure's order.", "The formation energy is relative to hcp Tl, solid Br₂ and Cl₂ molecules.", "Without spin–orbit coupling, the gap in r²SCAN+rVV10 of a halide of Tl or Pb is typically about 10% too narrow.", "With spin–orbit coupling a gap in r²SCAN+rVV10 is usually too narrow, so it needn't be nearer the real one than the gap without."], "structure": {"cell": {"a": 4.539, "c": 55.286}, "sites": [["Tl", "3a", 0, 0, 0], ["Tl", "6c", 0, 0, 0.2027], ["Tl", "6c", 0, 0, 0.3987], ["Br", "3b", 0, 0, 0.5], ["Cl", "6c", 0, 0, 0.098], ["Cl", "6c", 0, 0, 0.3007]], "relaxed_in": "r²SCAN+rVV10", "before_relaxation": {"source": "a calculated one from the Alexandria database", "space_group": "R-3m", "cell": {"a": 4.631, "c": 56.752}, "sites": [["Tl", "3a", 0, 0, 0], ["Tl", "6c", 0, 0, 0.2023], ["Tl", "6c", 0, 0, 0.3989], ["Br", "3b", 0, 0, 0.5], ["Cl", "6c", 0, 0, 0.0984], ["Cl", "6c", 0, 0, 0.3005]]}}, "values": {"formation_energy_eV_per_atom": -1.124, "energy_above_hull_meV_per_atom": 38, "cohesive_energy_eV_per_atom": 2.97, "band_gap_eV": 2.43, "gap_is_direct": true, "least_direct_gap_eV": 2.43, "density_g_per_cm3": 6.28, "volume_Å3_per_atom": 32.89, "magnetic_order": "none", "formation_energy_with_spin_orbit_eV_per_atom": -1.037, "band_gap_with_spin_orbit_eV": 2.2, "least_direct_gap_with_spin_orbit_eV": 2.2, "dimensions_of_bonding": 3, "is_polar": false, "nearest_neighbours_Å": {"Tl–Cl": 3.18, "Tl–Br": 3.29}, "neighbours": {"Tl1": "6 Cl at 3.18 Å [TlCl₆ octahedron]", "Tl2": "3 Cl at 3.18 Å and 3 Br at 3.29 Å [TlCl₃Br₃ octahedron]", "Tl3": "6 Cl at 3.18 Å [TlCl₆ octahedron]", "Br": "6 Tl at 3.29 Å", "Cl1": "6 Tl at 3.18 Å", "Cl2": "6 Tl at 3.18 Å"}, "lowest_mixture_of_other_formulas": [{"formula": "TlCl", "space_group": "Pm-3m", "share_of_atoms": 0.8, "formation_energy_eV_per_atom": -1.214, "structure_is_from": "the Materials Project"}, {"formula": "TlBr", "space_group": "Pm-3m", "share_of_atoms": 0.2, "formation_energy_eV_per_atom": -0.954, "structure_is_from": "the Materials Project"}], "energy_above_that_mixture_meV_per_atom": 38}, "notes_on_the_results": {"notes": ["Through their 6 Cl, Tl1 and Tl3 each share edges with 12 Tl, and corners with 6 Tl (Tl–Cl–Tl 180°). Through its 3 Br and 3 Cl, Tl2 shares edges with 12 Tl, and corners with 6 Tl (Tl–Cl/Br–Tl 180°).", "Another structure of this formula, one from the Materials Project in space group Cmmm, lies 34 meV per atom below the crystal. That structure has a formation energy of −1.159 eV per atom and 28.0 Å³ per atom, and is listed with 10 atoms in its primitive cell. On its own mesh of k-points, that structure's gap is 2.4 eV in r²SCAN+rVV10.", "The relaxed crystal is itself among the listed phases, one from Alexandria.", "No moments survive from a start with parallel spins.", "The band gap is direct, at the zone-boundary point k = (0, 0, 1.5). Here k is in the reciprocal axes of the conventional cell."], "on_the_method": {"known_error": "On compounds with a large volume per atom in our tests, it missed measured formation enthalpies by 0.06 eV per atom and volumes by 1.7% on average. Its competing phases and elements may have used any of our builds. Put on one zero, their energies agreed within 0.13 meV per atom in nine of ten, but about one magnetic run in fifty ended in another state."}}, "run_times": {"relaxation_and_ground_state": ["The learned potential PET-MAD, first guess at the structure, which DFT may not use (10 atoms): 12 s on 4 vCPUs (AMD EPYC).", "Our DFT code, r²SCAN+rVV10 single point, 2 runs (10 atoms, 25 k-points): 6 s (spin-polarised) and 6 s on 4 vCPUs (Intel Xeon).", "Our DFT code, r²SCAN+rVV10 relaxation (10 atoms, 25 k-points, 7 steps): 18 s on 4 vCPUs (Intel Xeon).", "Our DFT code, r²SCAN+rVV10 relaxation (10 atoms, 128 k-points, 2 steps): 5 s on 16 vCPUs (Intel Xeon).", "Our DFT code, r²SCAN+rVV10 single point with band energies (10 atoms, 25 k-points, bands at 35 k-points): 10 s on 4 vCPUs (Intel Xeon).", "Our DFT code, r²SCAN+rVV10 single point with band energies (10 atoms, 25 k-points, bands at 55 k-points): 11 s on 16 vCPUs (Intel Xeon).", "Our DFT code, r²SCAN+rVV10+SOC single point with band energies, 2 runs (10 atoms, 25 k-points): 6 s (bands at 7 k-points) and 12 s (with a search for the band edges over many further k-points) on 16 vCPUs.", "Together these used 13 vCPU-minutes."]}}